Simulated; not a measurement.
{"step": "NH3* + Cl* → NH2* + HCl*", "face": "Rh(111)", "about": "Part of a network of reactions for the thermal atomic layer deposition of Rh on itself. The slab was cut from the crystal at rev-vdW-DF2's lattice (a = 3.811 Å), and is 6.6 Å thick, with its lowest 50% of atoms held. In rev-vdW-DF2's tests of this slab with Cl, CO and an adatom, a finer k-mesh than the energies' moved an energy of adsorption by up to 0.01 eV (0.6%), a wider cell (where the site was the same) by 0.04 eV (2.1%), and more held layers by 0.06 eV (3.0%), where the percentages are of those energies' mean size. The clean slab has no moment in rev-vdW-DF2, but r²SCAN+rVV10 has a magnetic state that is 3 meV an atom lower, which isn't used.", "method": "Plane-wave PAW DFT in our DFT code. rev-vdW-DF2 made the structures and vibrations, from starts that learned potentials proposed, and r²SCAN+rVV10, optB88-vdW and RPBE are single points on those structures. optB88-vdW is close kin to rev-vdW-DF2, so their agreement shows little, and RPBE has no dispersion, so it binds large fragments too weakly. A star marks what is adsorbed. Each fragment is alone in its cell on a clean face, where a film that grows is crowded and rough. Energies are electronic, with no zero-point energy unless they say so. The slab is Rh64, with its lowest 32 atoms held, in a cell of 1.01 nm² by 22.5 Å, with a dipole correction. Its k-mesh is 2×2 shifted for structures and 3×3 shifted for energies, which are extrapolated from a Gaussian smearing of 0.2 eV. Each energy had a search for lower electronic states. rev-vdW-DF2's also tested for a magnet, and the other methods have spin only where it found one. Reactants and products are each at their lowest found, and apart, from runs that aren't among those timed here.", "search": "The learned potential PET-MAD began 36 scans and 80 guesses with the bonds half made, and refined the lowest.", "known_errors": ["Against 9 binding energies of H, O and small molecules on Ru, Rh and Ir, derived from measurements, the mean absolute error was 0.33 eV (29% of the mean size) in rev-vdW-DF2, 0.49 (43%) in r²SCAN+rVV10, 0.33 (29%) in optB88-vdW and 0.29 (25%) in RPBE. In rev-vdW-DF2, all of them were too strong. RPBE's error is mostly that of NH₃ and two alkanes, which it binds too weakly or not at all. In rev-vdW-DF2, 7 differences between them of over 0.2 eV (0.61 on average) were 25% off, and 100% had the right sign. So rev-vdW-DF2 missed our pass mark (0.2 eV and 25%, with differences under 50% off and 85% right in sign). Trends between faces are barely tested. No measured case had a halogen, a precursor or a large ligand, or was on Mo or a compound.", "A random 162 steps were searched again on PET-MAD alone, about three times as hard and from another seed. In rev-vdW-DF2 its top was over 0.1 eV lower (about 14% of a typical barrier) in 24, and that much higher in 11. Only 10 of the lower ones were converged saddles that lead to the products, and those were at most 0.5 eV lower.", "As a test of the program alone, VASP made r²SCAN+rVV10 single points on the same structures for 1099 steps of smaller fragments without spin. Its barriers differed from our DFT code's by a mean 0.004 eV (0.6% of their mean size), and by at most 0.03."], "outcome": "Its barrier is unknown, which doesn't show that the step is slow. The search with the potential found no path from these reactants to these products.", "reaction_energy_eV": {"rev-vdW-DF2": 1.65, "r²SCAN+rVV10": 1.78, "optB88-vdW": 1.62, "RPBE": 1.58, "range": "0.20 eV, 12% of their mean size (0.16 eV without RPBE)", "signs": "agree"}, "run_times": ["a search for a fragment's poses with the learned potential PET-MAD (68 atoms): 59 s on 16 vCPUs (AMD EPYC).", "a search for a step's saddles with the learned potential PET-MAD (69 atoms): 2,848 s on 16 vCPUs (AMD EPYC)."]}